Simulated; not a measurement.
{"material": "amorphous SiO₂/largely crystalline HfO₂ with an oxide layer of 50% Mg and 50% Nb", "family": "dipole layers between amorphous silica and largely crystalline hafnia", "design": {"dopant": "Nb", "codopant": "Mg", "share": 50}, "added_cations_1e14_per_cm2": {"Mg": 3.63, "Nb": 3.63}, "method": "Learned potentials made this structure. NEP89 quenched the two films, and PET-MAD relaxed them, and then, with every mass set to 25 u, melted the middle of the stack at 5000 K, held it at 3200 K for 4.5 ps, cooled it to 1400 K in 9 ps and then to 100 K, and relaxed it. r²SCAN at 500 eV (PAW, Γ point, dipole correction) then relaxed it for up to 12 steps, towards 0.12 eV/Å. Atoms tagged 0 stayed where the potentials put them, and those tagged 2 moved as one body. The undoped stacks' and crystalline oxides' values were calculated beforehand in the DFT code, with the same PAW files. A threshold shift is the vacuum step of a blank, which is the same stack with a layer of HfO₂, less this stack's.", "check_against_measurements": "This method missed its check: for six elements, differences between mean shifts were 0.32 V off, where 0.25 was allowed and predicting no change gives 0.44. That supports a large change's direction, and not its size. The other quantities are unchecked. No measured shift was compared for Nb.", "limits": "There is no silicon channel, gate metal or fixed charge, and the layer was put at the interface by hand. The potentials have no explicit long-range electrostatics. PET-MAD's energies favour large dipoles more than r²SCAN's do, so it probably exaggerates differences between layers. The slab's free faces can set its gap. The melt's height is fixed by an assumed volume for each oxide, which the added thickness mostly repeats.", "note": "This is one small glass. Its step scatters from glass to glass by 0.6 to 1.2 V, depending on the layer, so only the mean of many is a prediction. A state's shares are as the DFT code divides it among the atoms, and another division would give other shares.", "zero_of_the_shifts": "The blank only adds HfO₂ to HfO₂, which should shift nothing, yet its vacuum step lies 0.26 ± 0.05 V from that of the stack with no layer, for an unknown cause. So the zero of these shifts is unsure by about that much, and those from the blank were mostly more negative than the measured ones. This layer's mean shift is negative from the blank and positive from the stack with no layer, so the calculation doesn't show which way it moves a threshold.", "threshold_shift_of_all_cells_V": {"mean": -0.062, "standard_error": 0.082, "cells": 128, "mean_from_the_stack_with_no_layer": 0.203}, "r2SCAN": {"vacuum_step_hafnia_less_silica_eV": -2.027, "slab_gap_eV": 2.369, "highest_filled_state_shares": {"O": 0.94, "Si": 0.04, "Hf": 0.0, "Nb": 0.0, "Mg": 0.02}, "lowest_empty_state_shares": {"O": 0.31, "Si": 0.0, "Hf": 0.06, "Nb": 0.63, "Mg": 0.0}, "threshold_shift_V": 1.48, "largest_force_left_eV_per_angstrom": 0.095, "dopants": {"Mg": {"effective_coordination_number": 4.18, "oxygen_bond_angstrom": 2.031, "share_of_its_oxygens_on_Si": 0.35, "share_of_its_oxygens_on_Hf": 0.65}, "Nb": {"effective_coordination_number": 5.12, "oxygen_bond_angstrom": 1.962, "share_of_its_oxygens_on_Si": 0.2, "share_of_its_oxygens_on_Hf": 0.75}}, "Si_O_Si_bridges": 42, "oxygens_on_one_Si": 12, "O_O_bonds": 0}, "structure_from_the_learned_potentials": {"cell_angstrom": [10.5, 10.5, 29.0], "elements": "O O Si Si O O O O O Si O O O Si Si Si O O Si O Si O O Si O Si O Si O O O O O O O Si Si O Si O Si Si Si O O O Si Si O Si O O O O Si O O Si O O O O O O Si O O O O O Si O Hf O O O O Hf Hf Hf O O O O O Hf O Hf O Hf O O O O Hf Hf O O Hf O O O Hf Hf Hf O O O O Hf O O Hf O O Hf Hf O O O O O O O O Hf O Hf O O O O Hf O O O Hf Hf O Hf O O Hf O Nb Mg O O O O O Nb Nb O Mg O Mg O O O O Mg O O Nb O", "tags": "0101110001010011111010110011101101100000001000010100000110111011010100112212122211112121211122221212111212221122211211221221111211121221222112121111111111111111111111", "positions_angstrom": [[4.548, 9.423, 6.291], [9.839, 3.454, 9.368], [1.286, 8.733, 8.9], [0.728, 2.688, 9.728], [3.162, 10.462, 15.212], [3.465, 0.561, 10.49], [8.358, 1.677, 8.461], [8.595, 7.397, 7.754], [8.01, 4.345, 7.566], [4.997, 6.066, 10.174], [7.079, 8.586, 5.801], [1.006, 1.606, 10.93], [4.397, 6.359, 8.678], [4.321, 5.8, 7.181], [7.317, 9.632, 14.721], [1.911, 0.341, 14.245], [8.522, 8.571, 10.135], [7.99, 2.512, 13.966], [8.821, 3.68, 13.173], [0.946, 1.65, 8.443], [9.308, 7.378, 9.223], [2.76, 8.645, 8.212], [5.874, 1.367, 9.698], [1.214, 3.432, 13.777], [8.089, 6.135, 5.575], [7.242, 4.876, 6.222], [7.676, 7.47, 12.569], [4.285, 1.786, 9.796], [6.051, 8.583, 14.917], [6.336, 0.711, 5.319], [5.995, 7.323, 10.558], [3.633, 5.665, 11.037], [6.229, 2.314, 7.358], [8.544, 8.539, 14.778], [10.34, 3.16, 12.939], [0.662, 1.818, 6.832], [0.393, 9.435, 6.225], [3.767, 2.085, 8.293], [6.037, 2.273, 5.761], [2.039, 2.406, 6.256], [8.977, 3.139, 8.03], [6.831, 1.205, 8.359], [1.971, 0.298, 11.091], [0.237, 0.528, 5.926], [6.647, 10.227, 7.738], [4.456, 2.57, 5.62], [3.451, 2.866, 6.875], [7.613, 7.414, 10.952], [1.895, 8.942, 5.783], [2.858, 4.218, 11.166], [9.952, 2.892, 6.747], [6.951, 3.549, 5.249], [3.434, 4.455, 7.158], [9.718, 8.455, 5.632], [8.378, 7.651, 6.167], [3.869, 3.074, 10.647], [1.632, 3.998, 10.103], [3.227, 8.516, 6.638], [5.088, 6.328, 15.157], [8.032, 3.922, 11.792], [2.072, 10.45, 12.675], [3.613, 6.975, 6.311], [5.62, 2.961, 12.341], [5.988, 4.803, 10.42], [6.135, 9.835, 6.24], [8.575, 6.25, 10.188], [0.512, 7.299, 9.076], [7.754, 6.346, 15.87], [0.296, 9.447, 7.838], [5.799, 5.492, 6.615], [6.423, 4.225, 11.892], [1.378, 9.514, 10.302], [1.509, 0.122, 22.221], [5.344, 8.876, 21.742], [0.758, 4.295, 15.067], [0.14, 0.126, 23.694], [3.898, 7.324, 19.5], [9.346, 1.872, 23.321], [1.508, 7.122, 22.22], [9.346, 8.87, 23.324], [9.028, 1.816, 18.201], [7.268, 10.389, 13.36], [3.988, 3.552, 19.751], [9.296, 3.662, 19.893], [5.389, 7.125, 23.7], [10.339, 5.481, 19.622], [8.201, 0.122, 23.75], [5.12, 5.42, 19.677], [2.621, 1.872, 21.938], [2.552, 3.544, 18.321], [6.259, 5.274, 17.991], [3.82, 1.717, 17.949], [0.141, 7.125, 23.695], [8.2, 3.622, 23.748], [4.093, 8.87, 23.325], [6.757, 7.122, 22.226], [3.914, 0.202, 20.022], [0.093, 5.378, 21.737], [7.156, 2.102, 15.721], [7.869, 1.872, 21.938], [1.288, 5.366, 18.113], [6.248, 5.395, 13.073], [7.946, 3.625, 18.403], [1.508, 3.622, 22.22], [5.304, 8.886, 19.54], [8.2, 7.121, 23.751], [5.389, 0.124, 23.699], [7.87, 5.373, 21.937], [6.488, 0.185, 19.977], [5.228, 1.908, 19.554], [7.871, 8.871, 21.938], [5.389, 3.624, 23.7], [4.093, 5.371, 23.326], [1.404, 1.73, 18.151], [1.286, 3.579, 20.019], [4.094, 1.871, 23.327], [7.886, 0.066, 18.336], [6.378, 7.051, 20.082], [0.094, 8.876, 21.738], [5.343, 5.377, 21.743], [1.241, 7.111, 20.044], [0.14, 3.623, 23.693], [2.948, 3.623, 23.748], [3.732, 5.376, 18.136], [6.006, 3.811, 15.786], [10.423, 1.845, 19.641], [6.497, 3.633, 20.036], [6.758, 0.121, 22.227], [6.796, 8.787, 18.212], [9.234, 0.025, 19.921], [3.055, 7.438, 16.591], [2.949, 0.122, 23.749], [10.1, 8.815, 15.918], [0.093, 1.877, 21.736], [2.622, 8.872, 21.934], [1.3, 0.127, 20.081], [9.345, 5.372, 23.322], [6.757, 3.622, 22.226], [5.342, 1.877, 21.742], [9.612, 5.218, 15.876], [9.454, 9.289, 17.743], [2.948, 7.122, 23.748], [10.422, 8.862, 19.608], [2.621, 5.372, 21.936], [4.878, 5.014, 16.41], [6.288, 1.436, 13.083], [0.104, 6.983, 16.127], [4.145, 9.534, 17.846], [3.382, 3.748, 16.334], [2.303, 4.045, 12.704], [9.237, 7.248, 19.66], [2.708, 0.15, 18.588], [2.438, 7.015, 18.213], [7.663, 0.093, 16.087], [3.766, 1.892, 15.627], [6.574, 1.926, 17.939], [7.687, 6.964, 18.325], [8.816, 5.099, 14.001], [1.924, 2.015, 14.348], [9.015, 5.381, 18.026], [5.494, 1.464, 14.924], [4.259, 8.906, 15.871], [0.612, 10.155, 14.895], [8.496, 3.546, 16.43], [6.939, 6.729, 14.24], [1.58, 8.926, 18.223]]}, "structure_after_r2SCAN": {"cell_angstrom": [10.5, 10.5, 29.0], "elements": "O O Si Si O O O O O Si O O O Si Si Si O O Si O Si O O Si O Si O Si O O O O O O O Si Si O Si O Si Si Si O O O Si Si O Si O O O O Si O O Si O O O O O O Si O O O O O Si O Hf O O O O Hf Hf Hf O O O O O Hf O Hf O Hf O O O O Hf Hf O O Hf O O O Hf Hf Hf O O O O Hf O O Hf O O Hf Hf O O O O O O O O Hf O Hf O O O O Hf O O O Hf Hf O Hf O O Hf O Nb Mg O O O O O Nb Nb O Mg O Mg O O O O Mg O O Nb O", "tags": "0101110001010011111010110011101101100000001000010100000110111011010100112212122211112121211122221212111212221122211211221221111211121221222112121111111111111111111111", "positions_angstrom": [[4.548, 9.423, 6.291], [9.882, 3.449, 9.354], [1.286, 8.733, 8.9], [0.772, 2.684, 9.723], [3.489, 10.412, 15.037], [3.502, 0.505, 10.388], [8.358, 1.677, 8.461], [8.595, 7.397, 7.754], [8.01, 4.345, 7.566], [5.076, 6.044, 10.128], [7.079, 8.586, 5.801], [1.084, 1.586, 10.912], [4.397, 6.359, 8.678], [4.321, 5.8, 7.181], [7.76, 9.494, 14.442], [2.185, 0.298, 14.143], [8.559, 8.586, 10.07], [8.336, 2.428, 13.715], [9.065, 3.674, 12.966], [0.946, 1.65, 8.443], [9.339, 7.381, 9.188], [2.76, 8.645, 8.212], [5.905, 1.345, 9.702], [1.458, 3.375, 13.674], [8.089, 6.135, 5.575], [7.242, 4.876, 6.222], [7.814, 7.469, 12.452], [4.319, 1.757, 9.77], [6.466, 8.512, 14.71], [6.336, 0.711, 5.319], [6.044, 7.316, 10.513], [3.744, 5.642, 11.011], [6.229, 2.314, 7.358], [8.945, 8.344, 14.467], [10.606, 3.23, 12.771], [0.662, 1.818, 6.832], [0.393, 9.435, 6.225], [3.767, 2.085, 8.293], [6.037, 2.273, 5.761], [2.039, 2.406, 6.256], [8.977, 3.139, 8.03], [6.831, 1.205, 8.359], [2.033, 0.267, 11.034], [0.237, 0.528, 5.926], [6.647, 10.227, 7.738], [4.456, 2.57, 5.62], [3.451, 2.866, 6.875], [7.659, 7.424, 10.855], [1.895, 8.942, 5.783], [2.975, 4.201, 11.118], [9.952, 2.892, 6.747], [6.951, 3.549, 5.249], [3.434, 4.455, 7.158], [9.718, 8.455, 5.632], [8.378, 7.651, 6.167], [3.971, 3.027, 10.668], [1.718, 3.969, 10.093], [3.227, 8.516, 6.638], [5.546, 6.259, 15.048], [8.246, 3.902, 11.604], [2.248, 10.371, 12.588], [3.613, 6.975, 6.311], [5.894, 2.87, 12.224], [6.085, 4.778, 10.318], [6.135, 9.835, 6.24], [8.603, 6.246, 10.13], [0.512, 7.299, 9.076], [8.152, 6.344, 15.84], [0.296, 9.447, 7.838], [5.799, 5.492, 6.615], [6.626, 4.165, 11.744], [1.366, 9.491, 10.305], [2.054, -0.041, 21.942], [5.889, 8.713, 21.463], [1.02, 4.185, 14.985], [0.685, -0.037, 23.415], [4.428, 7.165, 19.194], [9.891, 1.708, 23.042], [2.053, 6.959, 21.941], [9.891, 8.707, 23.045], [9.542, 1.661, 17.922], [7.733, 10.305, 13.113], [4.513, 3.401, 19.473], [9.83, 3.489, 19.64], [5.934, 6.962, 23.421], [10.866, 5.316, 19.366], [8.746, -0.042, 23.471], [5.621, 5.274, 19.4], [3.166, 1.709, 21.658], [3.054, 3.386, 18.056], [6.721, 4.99, 17.728], [4.326, 1.568, 17.692], [0.686, 6.962, 23.416], [8.745, 3.459, 23.469], [4.638, 8.708, 23.046], [7.302, 6.959, 21.947], [4.437, 0.035, 19.753], [0.638, 5.215, 21.458], [7.614, 1.917, 15.487], [8.414, 1.709, 21.659], [1.784, 5.218, 17.843], [6.508, 5.332, 12.923], [8.436, 3.442, 18.177], [2.053, 3.459, 21.942], [5.804, 8.733, 19.259], [8.745, 6.958, 23.472], [5.934, -0.039, 23.42], [8.414, 5.21, 21.658], [7.015, 0.036, 19.721], [5.731, 1.746, 19.291], [8.416, 8.708, 21.659], [5.934, 3.461, 23.421], [4.638, 5.208, 23.047], [1.905, 1.566, 17.875], [1.817, 3.427, 19.75], [4.638, 1.708, 23.048], [8.395, -0.084, 18.1], [6.907, 6.88, 19.784], [0.639, 8.713, 21.459], [5.888, 5.214, 21.464], [1.78, 6.955, 19.771], [0.685, 3.46, 23.414], [3.493, 3.46, 23.469], [4.218, 5.222, 17.867], [6.424, 3.631, 15.45], [10.937, 1.688, 19.362], [7.027, 3.441, 19.791], [7.303, -0.042, 21.948], [7.285, 8.663, 17.948], [9.769, -0.117, 19.664], [3.476, 7.31, 16.289], [3.494, -0.041, 23.47], [10.431, 8.675, 15.682], [0.638, 1.714, 21.456], [3.167, 8.709, 21.655], [1.841, -0.023, 19.813], [9.89, 5.209, 23.044], [7.302, 3.459, 21.947], [5.887, 1.714, 21.463], [9.925, 5.164, 15.728], [9.9, 9.078, 17.539], [3.492, 6.959, 23.468], [10.941, 8.698, 19.345], [3.166, 5.209, 21.657], [5.344, 4.827, 16.163], [6.696, 1.329, 12.83], [0.531, 6.88, 15.925], [4.64, 9.373, 17.575], [3.818, 3.592, 16.067], [2.54, 4.06, 12.679], [9.773, 7.082, 19.409], [3.21, -0.003, 18.314], [2.927, 6.866, 17.916], [8.226, -0.083, 15.813], [4.24, 1.77, 15.366], [7.068, 1.746, 17.677], [8.191, 6.844, 18.009], [9.01, 5.092, 13.842], [2.171, 1.955, 14.191], [9.49, 5.208, 17.822], [5.956, 1.222, 14.722], [4.674, 8.831, 15.593], [0.906, 10.141, 14.846], [8.867, 3.427, 16.186], [7.336, 6.587, 14.096], [2.076, 8.79, 17.966]]}, "run_times": ["melt and quench of 2 cells with the learned potential PET-MAD, 64 runs (166 atoms): 3,460 to 5,289 s each on 4 vCPUs (AMD EPYC).", "r²SCAN relaxation, 128 runs (166 atoms): 103 to 1,461 s each on 16 vCPUs (AMD EPYC, Intel Xeon).", "HSE06 single point, 4 runs (166 atoms): 423 to 511 s each on 16 vCPUs (AMD EPYC)."]}